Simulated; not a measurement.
{"formula": "Co5NiPt4", "space_group": "Pmmm", "property": "Bader charges", "method": {"name": "r²SCAN, with Bader's analysis of the density", "program": "our DFT code", "known_error": "In our tests on over 100 crystals, our DFT code's and VASP's mean charges of an element differed by 0.01 e in the median, and by about 0.3 e at most, in perchlorates, where our DFT code's match a calculation with all the electrons."}, "notes": ["Sites are numbered by element in the order of the structure's list, and are given only where an element's atoms differ by 0.05 e or more.", "A Bader charge is not an oxidation state: in a salt it's usually smaller, and in an alloy it also counts how the atoms share the space.", "Our own script averages the atoms' charges, and gives any maximum of the density on a bond between two like atoms of a non-metal or metalloid to those atoms.", "Electrons between the atoms, as in an electride, count as an atom's unless the density has a maximum there.", "The values leave out spin–orbit coupling.", "The remaining notes are on the crystal's structure and ground state.", "r²SCAN puts the magnetic metals Cr, Fe and Co too low in energy beside many of their compounds, so one that has been made can seem unstable, most of all where that element is among its competing phases.", "r²SCAN can give a metal moments that are too large, or that the real one lacks, and can choose the wrong order."], "values": {"mean_charges_e": {"Co": 0.49, "Ni": 0.01, "Pt": -0.62}, "charges_of_unlike_sites_e": {"Co1": 0.58, "Co2": 0.56, "Co3": 0.38, "Pt1": -0.58, "Pt2": -0.66}, "mean_basin_volumes_Å3": {"Co": 10.1, "Ni": 11.1, "Pt": 16.7}}, "structure": {"cell": {"a": 2.652, "b": 3.683, "c": 13.17}, "sites": [["Co", "1a", 0, 0, 0], ["Co", "2q", 0, 0, 0.2039], ["Co", "2q", 0, 0, 0.4111], ["Ni", "1h", 0.5, 0.5, 0.5], ["Pt", "2t", 0.5, 0.5, 0.1028], ["Pt", "2t", 0.5, 0.5, 0.3085]], "relaxed_in": "r²SCAN", "starting_structure": "a calculated one from the Alexandria database"}, "ground_state": {"method": "r²SCAN", "program": "our DFT code", "energy_above_hull_meV_per_atom": 29, "magnetic_order": "ferromagnetic"}, "run_times": {"this_property": ["Our DFT code, r²SCAN single point with Bader charges (10 atoms, 720 k-points, spin-polarised): 81 s on 16 vCPUs (Intel Xeon)."]}}